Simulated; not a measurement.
{"formula": "Cr2Pd9Te", "space_group": "P4/mmm", "property": "relaxed structure and formation energy", "method": {"name": "r²SCAN", "program": "dft", "known_error": "On magnetic metals in our tests, it missed measured formation enthalpies by 0.08 eV per atom and volumes by 2% on average. Its competing phases and elements may have used any of our builds. Put on one zero, their energies agreed within 0.13 meV per atom in nine of ten, but about one magnetic run in fifty ended in another state."}, "notes": ["A learned potential took the relaxation's first steps, and DFT finished it. No distortion of lower symmetry was looked for, except any that an order of spins or orbitals brings, so the crystal may be unstable against one.", "The values with spin–orbit coupling rest on a further run, with no atom moved and the spins started along c. All the others leave it out.", "The hull is built from a list of measured and predicted phases of these elements, in the same method. Most of those were relaxed by a learned potential and then loosely by DFT, which in a few left the potential's cell as it was.", "In our tests the cohesive energies of 22 transition metals missed by 0.4 eV per atom on average, and a compound carries its elements' errors in proportion.", "The states at the Fermi level are averaged over about 0.1 eV.", "A label such as Pd1 counts that element's sites, in the structure's order.", "Our list of phases has no other structure of this formula, so none was compared.", "r²SCAN can give a metal moments that are too large, or that the real one lacks, and can choose the wrong order."], "values": {"formation_energy_eV_per_atom": -0.162, "energy_above_hull_meV_per_atom": 37, "cohesive_energy_eV_per_atom": 4.01, "band_gap_eV": 0.0, "states_at_fermi_level_per_eV_per_atom": 1.17, "unenhanced_sommerfeld_coefficient_mJ_per_K2_per_mol_of_atoms": 2.76, "density_g_per_cm3": 10.69, "volume_Å3_per_atom": 15.4, "magnetic_order": "antiferromagnetic", "kind_of_order_is_decided_in_this_method": true, "net_moment_μB_per_formula_unit": 0.0, "formation_energy_with_spin_orbit_eV_per_atom": -0.158, "band_gap_with_spin_orbit_eV": 0.0, "states_at_fermi_level_with_spin_orbit_per_eV_per_atom": 1.14, "dimensions_of_bonding": 3, "is_polar": false, "nearest_neighbours_Å": {"Cr–Pd": 2.73, "Pd–Pd": 2.75, "Pd–Te": 2.79}, "neighbours": {"Cr": "12 Pd (4 at 2.73, 4 at 2.77 and 4 at 2.79 Å) [cuboctahedron]", "Pd1": "4 Te at 2.79 Å and 8 Pd at 2.88 Å", "Pd2": "4 Cr at 2.73 Å and 8 Pd (4 at 2.75 and 4 at 2.79 Å) [cuboctahedron]", "Pd3": "8 Pd at 2.75 Å and 4 Cr at 2.79 Å [cuboctahedron]", "Pd4": "8 Pd (2 at 2.75, 4 at 2.79 and 2 at 2.88 Å), 2 Cr at 2.77 Å and 2 Te at 2.88 Å", "Te": "12 Pd (4 at 2.79 and 8 at 2.88 Å) [TePd₁₂ cuboctahedron]"}, "shortest_distances_of_other_pairs_Å": {"Cr–Cr": 3.78}, "lowest_mixture_of_other_formulas": [{"formula": "CrPd3", "space_group": "Pm-3m", "share_of_atoms": 0.667, "formation_energy_eV_per_atom": -0.161, "structure_is_from": "the Materials Project"}, {"formula": "Pd5Te", "space_group": "C2/m", "share_of_atoms": 0.214, "formation_energy_eV_per_atom": -0.208, "structure_is_by_analogy": true}, {"formula": "Pd3Te2", "space_group": "R32", "share_of_atoms": 0.119, "formation_energy_eV_per_atom": -0.398, "structure_is_from": "OQMD"}], "energy_above_that_mixture_meV_per_atom": 37}, "structure": {"cell": {"a": 3.951, "c": 11.837}, "sites": [["Cr", "2g", 0, 0, 0.3402], ["Pd", "1c", 0.5, 0.5, 0], ["Pd", "2e", 0, 0.5, 0.5], ["Pd", "2h", 0.5, 0.5, 0.3383], ["Pd", "4i", 0, 0.5, 0.1766], ["Te", "1a", 0, 0, 0]], "relaxed_in": "r²SCAN", "before_relaxation": {"source": "a calculated one from the Alexandria database", "space_group": "P4/mmm", "cell": {"a": 3.969, "c": 11.925}, "sites": [["Cr", "2g", 0, 0, 0.3422], ["Pd", "1c", 0.5, 0.5, 0], ["Pd", "2e", 0, 0.5, 0.5], ["Pd", "2h", 0.5, 0.5, 0.3379], ["Pd", "4i", 0, 0.5, 0.1767], ["Te", "1a", 0, 0, 0]]}}, "notes_on_the_results": {"notes": ["Through its 4 Te, Pd1 shares edges with 12 Pd, and corners with 20 Pd (Pd–Te–Pd 119 to 180°). Through its 2 Te, Pd4 shares edges with 3 Pd, and corners with 16 Pd (Pd–Te–Pd 58 to 180°). That count leaves out Cr.", "The formation energy is relative to antiferromagnetic bcc Cr, fcc Pd (ferromagnetic in r²SCAN, unlike the real metal; the moments lower that metal by about 10 meV per Pd atom) and trigonal Te."]}, "run_times": {"relaxation_and_ground_state": ["The learned potential PET-OMat, first guess at the structure, which DFT may not use (12 atoms): 9 s on 4 vCPUs (Intel Xeon).", "r²SCAN single point, 6 runs (12 atoms, spin-polarised): from 24 s (50 k-points) to 33 s (243 k-points, light settings) on 4 vCPUs (Intel Xeon), summing to 2.6 min.", "r²SCAN single point, 12 runs (spin-polarised): from 9 s (24 atoms, 98 k-points, light settings) to 39 s (24 atoms, 294 k-points) on 16 vCPUs, summing to 3.3 min.", "r²SCAN relaxation, 2 runs (spin-polarised, 5 steps): 13 s (12 atoms, 196 k-points) and 24 s (24 atoms, 100 k-points) on 16 vCPUs (AMD EPYC).", "r²SCAN single point with band energies (24 atoms, 294 k-points, bands at 72 k-points, spin-polarised): 59 s on 16 vCPUs (AMD EPYC).", "r²SCAN single point with density of states (24 atoms, 64 k-points, 512-point k-mesh for the density of states, spin-polarised): 28 s on 16 vCPUs (AMD EPYC).", "r²SCAN+SOC single point with density of states (24 atoms, 64 k-points, 512-point k-mesh for the density of states): 2.1 min on 16 vCPUs (AMD EPYC).", "Together these used 2.2 vCPU-hours."]}}